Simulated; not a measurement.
{"formula": "SrMg3Pd2", "space_group": "P6/mmm", "property": "orbital make-up of the electronic states", "method": {"name": "r²SCAN, with Löwdin's projections of the states", "program": "our DFT code", "known_error": "In our tests on 61 crystals, our DFT code and VASP agreed within 0.05 eV on a centre and 1 point on a share nine times in ten, but another choice of orbitals often changes a share by 10 to 60% of itself, and typically moves a centre by 0.1 eV, or by 0.3 for an early metal's d and 0.7 for a metal's p."}, "notes": ["Our DFT code projects the states on free atoms' orbitals, made orthogonal by Löwdin's method, and our own script averages over energy, so counts and shares are approximate.", "A shell's centre is the mean energy of the middle 80% of its filled states, over all its element's atoms, and its marks are the means around their 10% and 90% points. Its count includes its share of the bonds, so a formally empty shell has one too.", "Energies are from the Fermi level, and states are counted down to −12 eV. A shell may have gaps between its marks, so its centre is a mean and needn't be a level. Weight in a distant band can pull a mark far out, and the centre too.", "Densities of states are of both spins, and are converged to about 5%, except beside narrow peaks and in dips. Those at the Fermi level are averaged over about 0.1 eV, so beside a steep edge they take in its tail.", "The empty d shell of Sr is projected on for the shares, and not for the counts.", "The d shell of Sr is wide enough to take in part of the neighbours' states, so its weight at the Fermi level can be too high."], "caution": "Some of these results are doubtful; see the notes after them.", "values": {"filled_shells": {"Pd 4d": {"electrons_per_atom": 9.7, "centre_eV": -3.01, "lower_mark_eV": -3.8, "upper_mark_eV": -2.1}}, "states_at_the_fermi_level_per_eV_per_atom": 0.4, "mean_states_per_eV_per_atom_in_ranges_from_the_fermi_level": {"−1.5 to 0 eV": 0.35, "−0.3 to 0 eV": 0.38, "0 to 0.3 eV": 0.43, "0 to 1.5 eV": 0.49}, "shares_at_the_fermi_level_percent": {"Sr 4d": 27, "Pd 4d": 10, "the rest": 63}, "states_at_the_fermi_level_per_eV_per_atom_of_its_element": {"Sr 4d": 0.64, "Pd 4d": 0.12}}, "structure": {"cell": {"a": 6.007, "c": 4.222}, "sites": [["Sr", "1a", 0, 0, 0], ["Mg", "3g", 0.5, 0, 0.5], ["Pd", "2c", "1/3", "2/3", 0]], "relaxed_in": "r²SCAN", "starting_structure": "a calculated one from the Alexandria database"}, "ground_state": {"method": "r²SCAN", "program": "our DFT code", "energy_above_hull_meV_per_atom": 40, "magnetic_order": "ferromagnetic", "kind_of_order_is_decided_in_this_method": false}, "notes_on_the_results": {"notes": ["Within 1.5 eV of the Fermi level the density of states, per eV and atom and averaged over about 0.1 eV, is highest (0.58) at +0.90 eV. Within 1.5 eV of the Fermi level it is lowest (0.30) at −0.80 eV.", "The rest of the states lies in shells that aren't named, such as most elements' outer s, or in no orbital, as between the atoms. At the Fermi level it is so large that the named shells are a poor description. Most metals' empty p shells aren't projected on, so their neighbours' counts and shares take in part of that weight.", "The remaining notes are on the crystal's structure and ground state.", "Another structure of this formula, one from Alexandria in space group P6/mmm too but with its atoms arranged differently, lies 30 meV per atom below the crystal.", "The magnetic order is undecided, since no order with opposed spins was tried. DFT often gives a metal weak moments that the real one lacks, so this one's may not be real."]}, "run_times": {"this_property": ["Our DFT code, r²SCAN single point with density of states, 2 runs (6 atoms, 441 k-points, 2,704-point k-mesh for the density of states, spin-polarised): 19 to 29 s each on 16 vCPUs (Intel Xeon).", "Of these, the runs added for the analysis of the shells (methods run: r²SCAN) used 7.7 vCPU-minutes.", "Of these, the runs added for the analysis of the Fermi level (methods run: r²SCAN) used 5.1 vCPU-minutes.", "A calculation may also rest on runs that weren't added for it."]}}